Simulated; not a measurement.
{"formula": "Ni3Bi2S2", "space_group": "R-3m", "property": "optical response and colour of a metal", "method": {"name": "r²SCAN", "program": "dft", "known_error": "In our tests on 21 metals, its reflectance near 633 nm missed the measured one by 4 percentage points in the median, but by 19 to 28 in copper, TiN and AuAl₂, and in an earlier test by 38 in VN."}, "notes": ["The spectrum is that of independent particles, without local fields or spin–orbit coupling. The free electrons' damping isn't calculated, but taken as 0.1 eV. The transitions between bands are smeared by 0.1 eV, and their lifetimes, which would smooth peaks and dips, are left out.", "A reflectance is a flat surface's at normal incidence, and the colour is that of its mirror reflection in daylight. They and ε are means over polarisations. The film is free-standing and has that mean ε, and the sunlight is AM1.5G. The sphere is far smaller than the wavelength, and a value for a range is a mean over photon energy.", "The lowest plasmon is taken as the first energy at which ε₁ rises through zero with an ε₂ under 2, or under 5 if that zero is sharp. The strongest peak of energy loss can lie far higher. Over 8 eV ε₁ often grazes zero, so the plasmon can be many eV wide, and another zero could have counted. Its energy hasn't been tested against measurement."], "values": {"unscreened_plasma_energy_of_free_electrons_eV": 4.84, "least_unscreened_plasma_energy_over_polarisations_eV": 4.74, "polarisation_of_plasmon_and_onset": "none, as they are those of the mean ε", "lowest_plasmon_eV": 18.94, "interband_onset_eV": null, "reflectance_percent": {"450 nm": 56, "550 nm": 56, "633 nm": 55, "650 nm": 56}, "permittivity_at_633_nm": {"ε1": -0.83, "ε2": 22}, "interband_ε2": {"0.5 eV": 31, "0.75 eV": 22, "1 eV": 31, "1.25 eV": 26, "1.5 eV": 22, "2 eV": 21, "3 eV": 13, "5 eV": 6.2}, "plasmonic_quality_−ε1/ε2_at_633_nm": 0.04, "colour_CIELAB": {"L*": 79, "a*": 0, "b*": 0, "C*": 0}, "sunlight_absorbed_by_an_opaque_piece_percent": 41, "daylight_through_a_10_nm_film_percent": 22, "width_of_hyperbolic_range_eV": 0.0, "absorption_of_a_small_sphere_in_water_um2_per_um3": {"400 to 700 nm": 15, "700 to 1350 nm": 5.7}, "mean_interband_ε2_from_800_to_2500_nm": 25}, "structure": {"cell": {"a": 5.807, "c": 12.936}, "sites": [["Ni", "9d", 0.5, 0, 0.5], ["Bi", "3a", 0, 0, 0], ["Bi", "3b", 0, 0, 0.5], ["S", "6c", 0, 0, 0.2725]], "relaxed_in": "r²SCAN", "starting_structure": "a calculated one from the Materials Project"}, "ground_state": {"method": "r²SCAN", "program": "dft", "energy_above_hull_meV_per_atom": 57, "magnetic_order": "none"}, "notes_on_the_results": {"notes": ["The free electrons' plasma energy is 4.84 eV (4.7 across c and 5.0 along c). The mean ε₁ first rises through zero at 1.45 eV, but with an ε₂ of 22 that is too damped to count as a plasmon. The lowest zero that is sharp, or has little loss, is the plasmon at 18.94 eV.", "Up to 8 eV, the mean ε₂ of the transitions between bands has a local peak of 32 at 1.1 eV. It is already over 1 at 0.3 eV, the lowest energy that is looked at, so no onset is given. A clear window, in which it stays under 1 just above the plasmon, is looked for only where the plasmon lies under 5 eV.", "At 633 nm, by axis, ε is −1.6 + 24i across c and 0.72 + 17i along c. Depending on the polarisation, it reflects 58% across c and 51% along c, a contrast of 7 points.", "The absorption of a small sphere of it in water has no strong, clear peak between 0.5 and 5 eV, but rises to 77 μm² per μm³ by 5 eV. The sphere's plasmon needs ε₁ near −3.5 and a small ε₂.", "From 1.62 eV to 2.95 eV, ε₁ is negative for one polarisation and positive for another, and that is the widest of several such stretches. But to count as hyperbolic it has to be larger in size than ε₂ in both, and no such range is 0.05 eV wide. Within that stretch it comes nearest at 2.64 eV, where ε is −7.0 + 18i across c and 3.8 + 15i along c.", "The remaining notes are on the crystal's structure and ground state.", "The crystal lies 57 meV per atom above another structure of this formula, one from the Materials Project in space group C2/m."]}, "run_times": {"this_property": ["r²SCAN single point with independent-particle optics (7 atoms, 8×8×8 k-mesh, 103 bands, k·p interpolation between the k-points): 72 s on 4 vCPUs (Intel Xeon)."]}}